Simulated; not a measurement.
{"formula": "CsLiPaSe3", "space_group": "Cmcm", "property": "electric field gradients and quadrupole couplings", "method": {"name": "r²SCAN+rVV10", "program": "dft", "known_error": "In our tests on 74 crystals, none a known magnet or with a U, 83 quadrupole couplings lay typically 10% from the measured ones, but small ones can be far off, and in four salts with nearly degenerate d orbitals Fe's Mössbauer splittings were mostly 1.6 to 3 times too large."}, "notes": ["The gradients are for atoms at rest. Vzz is the tensor's principal value of largest size. A coupling is the size of eQVzz/h, for the isotope's tabulated quadrupole moment Q (Stone, IAEA, INDC(NDS)-0833, 2021). A site's number counts its element's sites in the structure's order.", "Spin–orbit coupling is left out, which can move the gradients at and beside Pa. In our tests it moved some heavy elements' by next to nothing, and Bi's in Bi₂Se₃ by over half.", "The gradients are those of the magnetic state, whose order, uneven filling of the orbitals or slight distortion can give a site a gradient or an asymmetry that the structure's symmetry forbids. Where it makes a site's atoms differ, the largest is given. An NQR line leaves out the hyperfine field of that order, which would split it.", "The remaining notes are on the crystal's structure and ground state.", "Few compounds of Pa have been made, so a missing competing phase is likelier than usual.", "A partly filled 5f shell has several states in r²SCAN, and a calculation can end in one that is up to 0.1 eV per atom above the lowest, with another gap and another ranking of the magnetic orders.", "r²SCAN puts the filled 5f levels of protactinium too high and the empty ones too low, so the real gap may be much wider than r²SCAN's.", "With spin–orbit coupling a gap in r²SCAN+rVV10 is usually too narrow, so it needn't be nearer the real one than the gap without.", "r²SCAN+rVV10 can choose the wrong magnetic order, or give one to a crystal that really has none."], "caution": "Some of these results are doubtful; see the notes after them.", "structure": {"cell": {"a": 4.282, "b": 15.323, "c": 11.085}, "sites": [["Cs", "4c", 0, 0.2606, 0.25], ["Li", "4c", 0, 0.5406, 0.25], ["Pa", "4a", 0, 0, 0], ["Se", "4c", 0, 0.9512, 0.25], ["Se", "8f", 0, 0.3799, 0.5495]], "relaxed_in": "r²SCAN+rVV10", "starting_structure": "a calculated one from the Open Quantum Materials Database"}, "values": {"sites": {"Cs": {"Vzz_1e21_V_per_m2": 5.82, "asymmetry": 0.09, "isotope": "133Cs", "quadrupole_coupling_size_MHz": 0.482, "highest_NQR_line_MHz": 0.103}, "Li": {"Vzz_1e21_V_per_m2": 0.049, "asymmetry": 0.95, "Vzz_axis": "along b", "isotope": "7Li", "quadrupole_coupling_size_MHz": 0.047, "highest_NQR_line_MHz": 0.027}, "Pa": {"Vzz_1e21_V_per_m2": null}, "Se1": {"Vzz_1e21_V_per_m2": -0.49, "asymmetry": 0.37}, "Se2": {"Vzz_1e21_V_per_m2": 2.21, "asymmetry": 0.13}}}, "ground_state": {"method": "r²SCAN+rVV10", "program": "dft", "energy_above_hull_meV_per_atom": 0, "magnetic_order": "antiferromagnetic"}, "notes_on_the_results": {"notes": ["In 10²¹ V/m², Vzz comes out as −11.9 (asymmetry 0.75) at Pa. That isn't given as a value, since the f shell may be partly filled, and this calculation can't be relied on for which of its orbitals are filled.", "Where the asymmetry is near 1, Vzz's sign and axis say little.", "The remaining notes are on the crystal's structure and ground state.", "The ground state's moments on protactinium are the spins alone, without the orbital moments that spin–orbit coupling brings. The real moments on protactinium, and their order, may be quite different, or they may vanish.", "The ground state's band edges weren't searched for again with spin–orbit coupling, so its gap with that may be too wide."]}, "run_times": {"this_property": ["r²SCAN+rVV10 single point with electric field gradients (24 atoms, 60 k-points, spin-polarised): 2.6 min on 16 vCPUs (Intel Xeon)."]}}